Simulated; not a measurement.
{"formula": "CaRu4B4", "space_group": "P4_2/n", "property": "optical response and colour of a metal", "method": {"name": "r²SCAN", "program": "dft", "known_error": "In our tests on 21 metals, its reflectance near 633 nm missed the measured one by 4 percentage points in the median, but by 19 to 28 in copper, TiN and AuAl₂, and in an earlier test by 38 in VN."}, "notes": ["The spectrum is that of independent particles, without local fields or spin–orbit coupling. The free electrons' damping isn't calculated, but taken as 0.1 eV. The transitions between bands are smeared by 0.1 eV, and their lifetimes, which would smooth peaks and dips, are left out.", "A reflectance is a flat surface's at normal incidence, and the colour is that of its mirror reflection in daylight. They and ε are means over polarisations. The film is free-standing and has that mean ε, and the sunlight is AM1.5G. The sphere is far smaller than the wavelength, and a value for a range is a mean over photon energy. The dip is the lowest clear local minimum from 390 to 750 nm, and its place is only rough.", "The lowest plasmon is taken as the first energy at which ε₁ rises through zero with an ε₂ under 2, or under 5 if that zero is sharp. The strongest peak of energy loss can lie far higher. Over 8 eV ε₁ often grazes zero, so the plasmon can be many eV wide, and another zero could have counted. Its energy hasn't been tested against measurement."], "values": {"unscreened_plasma_energy_of_free_electrons_eV": 2.24, "least_unscreened_plasma_energy_over_polarisations_eV": 2.02, "polarisation_of_plasmon_and_onset": "along c", "lowest_plasmon_eV": 20.91, "interband_onset_eV": null, "reflectance_percent": {"450 nm": 48, "550 nm": 47, "633 nm": 46, "650 nm": 46}, "permittivity_at_633_nm": {"ε1": 8.6, "ε2": 17}, "dip_in_reflectance": {"wavelength_nm": 660, "reflectance_percent": 46}, "interband_ε2": {"0.5 eV": 37, "0.75 eV": 30, "1 eV": 28, "1.25 eV": 26, "1.5 eV": 22, "2 eV": 17, "3 eV": 18, "5 eV": 8.6}, "colour_CIELAB": {"L*": 75, "a*": -2, "b*": -1, "C*": 2}, "sunlight_absorbed_by_an_opaque_piece_percent": 49, "daylight_through_a_10_nm_film_percent": 23, "width_of_hyperbolic_range_eV": 0.0, "absorption_of_a_small_sphere_in_water_um2_per_um3": {"400 to 700 nm": 11, "700 to 1350 nm": 5.0}, "mean_interband_ε2_from_800_to_2500_nm": 27}, "structure": {"origin_choice": 2, "cell": {"a": 7.393, "c": 4.057}, "sites": [["Ca", "2a", 0.25, 0.25, 0.25], ["Ru", "8g", 0.1084, 0.6373, 0.1365], ["B", "8g", 0.0487, 0.9195, 0.1376]], "relaxed_in": "r²SCAN", "starting_structure": "a calculated one from the Alexandria database"}, "ground_state": {"method": "r²SCAN", "program": "dft", "energy_above_hull_meV_per_atom": 18, "magnetic_order": "none"}, "notes_on_the_results": {"notes": ["The free electrons' plasma energy is 2.24 eV (2.0 across c and 2.6 along c). The plasmon is given for light polarised along c, where the crystal conducts best. That polarisation's ε₁ first rises through zero at 0.57 eV, but with an ε₂ of 36 that is too damped to count as a plasmon. The lowest zero that is sharp, or has little loss, is the plasmon at 20.91 eV.", "Up to 8 eV, the mean ε₂ of the transitions between bands has a local peak of 22 at 2.4 eV. For light polarised along c, the ε₂ of the transitions between bands is already over 1 at 0.3 eV, the lowest energy that is looked at, so no onset is given. A clear window, in which it stays under 1 just above the plasmon, is looked for only where the plasmon lies under 5 eV.", "The absorption of a small sphere of it in water has no strong, clear peak between 0.5 and 5 eV, but rises to 57 μm² per μm³ by 5 eV. The sphere's plasmon needs ε₁ near −3.5 and a small ε₂.", "From 7.05 eV to 7.63 eV, ε₁ is negative for one polarisation and positive for another, and that is the widest of several such stretches. But to count as hyperbolic it has to be larger in size than ε₂ in both, and no such range is 0.05 eV wide. Within that stretch it comes nearest at 7.20 eV, where ε is 0.17 + 5.4i across c and −1.6 + 5.0i along c."]}, "run_times": {"this_property": ["r²SCAN single point with independent-particle optics (18 atoms, 252 k-points, 63-point k-mesh for the optics, 209 bands, k·p interpolation between the k-points): 1.7 min on 4 vCPUs (AMD EPYC)."]}}